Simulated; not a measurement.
{"series": "Capture at the (+5/+4) level of N on an anion's site, in several hosts", "what_changes": "the host", "about": "These values are gathered from the members' own records, and the series may have further members that aren't given here. A pair of members is compared in the methods that have both. The methods disagree on it if two put it in opposite orders, each by more than any stated margin, and it's otherwise too close to tell if one is within that margin. Signs are counted likewise. A percentage is null where the mean size is within the margin. Agreement between methods doesn't show that they're right.", "quantities": [{"quantity": "the level above the valence band, in eV", "methods_and_checks": ["DFT, in supercells of 120 to 224 sites, with the screened hybrid HSE06, r²SCAN with 1/ε∞ of exact exchange (DD-r²SCAN), the middle-range hybrid HISS and plain r²SCAN. Each has its own band edges and its own curves, along the line between the two charges' minima. A small v is a vacancy. HSE06's levels passed their lab check, missing 55 measured ones, mostly in Si, Ge and GaN, by 0.13 eV on average (10% of the gap), while HISS's and r²SCAN's failed it. HSE06's differences within a host missed by 0.14 eV, nearly their own mean size, its only three in oxides were about 0.4 eV too shallow, and no gate oxide or silicon nitride was checked."], "members": [{"member": "N_O in bixbyite In₂O₃", "note": "Its own record has further notes. In N_O(+5), N has left its site. In N_O(+4), N has left its site. It's outside the gap in r²SCAN."}, {"member": "N_O in rutile SnO₂", "note": "Its own record has further notes. In N_O(+5), N has left its site. In N_O(+4), N has left its site. It's outside the gap in r²SCAN. The search for starts, in HSE06 or r²SCAN, met a state well under its own lowest N_O(+5), at this charge or another, in which the host had rearranged further or another defect had formed. That state wasn't taken as a start. The search for starts, in HSE06 or r²SCAN, met a state well under its own lowest N_O(+4), at this charge or another, in which the host had rearranged further or another defect had formed. That state wasn't taken as a start.", "DD-r²SCAN": 0.66, "HISS": 0.79, "r²SCAN": -0.56}, {"member": "N_O in crystalline InGaZnO₄, with Ga and Zn ordered in rows", "note": "It lies on site 4 of O's 4 kinds (3 In and 1 Zn at a mean 2.12 Å in the crystal). Its own record has further notes. In N_O(+5), N has left its site. In N_O(+4), N has left its site. It's outside the gap in r²SCAN.", "DD-r²SCAN": 0.61, "HISS": 0.65, "r²SCAN": -0.73}, {"member": "N_O in anatase TiO₂", "note": "+4 is never the stable charge. Its own record has further notes. In N_O(+5), N has left its site. In N_O(+4), N has left its site.", "HSE06": 2.3, "DD-r²SCAN": 2.25, "HISS": 2.69}, {"member": "N_O in hexagonal La₂O₃", "note": "Its own record has further notes.", "HSE06": 1.06, "DD-r²SCAN": 1.3, "HISS": 1.41}, {"member": "N_O in monoclinic ZrO₂", "note": "It lies on site 2 of O's 2 kinds (3 Zr at a mean 2.09 Å in the crystal). Its own record has further notes. In N_O(+5), N has left its site. In N_O(+4), N has left its site.", "HSE06": 0.88, "DD-r²SCAN": 1.03, "HISS": 1.19}, {"member": "N_O in monoclinic HfO₂", "note": "It lies on site 2 of O's 2 kinds (3 Hf at a mean 2.08 Å in the crystal). Its own record has further notes. In N_O(+5), N has left its site. In N_O(+4), N has left its site. It's outside the gap in r²SCAN.", "DD-r²SCAN": 0.78, "HISS": 0.86}]}, {"quantity": "the mean of the two charges' relaxation energies, in eV", "methods_and_checks": ["DFT, in supercells of 120 to 224 sites, with the screened hybrid HSE06, r²SCAN with 1/ε∞ of exact exchange (DD-r²SCAN), the middle-range hybrid HISS and plain r²SCAN. Each has its own band edges and its own curves, along the line between the two charges' minima. A small v is a vacancy. These missed their lab check: 20 in HSE06, mostly in GaN, were too large by 0.17 eV on average (53% of their mean), as an offset and not a factor, though changes within a host were good to 28%."], "members": [{"member": "N_O in bixbyite In₂O₃", "note": "Its own record has further notes. In N_O(+5), N has left its site. In N_O(+4), N has left its site. r²SCAN's rests on an extended curve.", "HSE06": 1.38, "DD-r²SCAN": 1.48, "HISS": 1.56, "r²SCAN": 1.09}, {"member": "N_O in rutile SnO₂", "note": "Its own record has further notes. In N_O(+5), N has left its site. In N_O(+4), N has left its site. r²SCAN's rests on an extended curve.", "HSE06": 1.58, "DD-r²SCAN": 1.66, "HISS": 1.74, "r²SCAN": 1.33}, {"member": "N_O in crystalline InGaZnO₄, with Ga and Zn ordered in rows", "note": "It lies on site 4 of O's 4 kinds (3 In and 1 Zn at a mean 2.12 Å in the crystal). Its own record has further notes. In N_O(+5), N has left its site. In N_O(+4), N has left its site.", "HSE06": 1.51, "DD-r²SCAN": 1.61, "HISS": 1.69, "r²SCAN": 1.14}, {"member": "N_O in anatase TiO₂", "note": "+4 is never the stable charge. Its own record has further notes. In N_O(+5), N has left its site. In N_O(+4), N has left its site. HSE06's rests on an extended curve.", "HSE06": 1.53, "DD-r²SCAN": 1.52, "HISS": 1.7}, {"member": "N_O in hexagonal La₂O₃", "note": "Its own record has further notes.", "DD-r²SCAN": 1.5, "HISS": 1.59, "r²SCAN": 1.18}, {"member": "N_O in monoclinic ZrO₂", "note": "It lies on site 2 of O's 2 kinds (3 Zr at a mean 2.09 Å in the crystal). Its own record has further notes. In N_O(+5), N has left its site. In N_O(+4), N has left its site.", "HSE06": 1.39, "DD-r²SCAN": 1.43, "HISS": 1.54, "r²SCAN": 1.15}, {"member": "N_O in monoclinic HfO₂", "note": "It lies on site 2 of O's 2 kinds (3 Hf at a mean 2.08 Å in the crystal). Its own record has further notes. In N_O(+5), N has left its site. In N_O(+4), N has left its site.", "HSE06": 1.4, "DD-r²SCAN": 1.47, "HISS": 1.56, "r²SCAN": 1.15}]}, {"quantity": "the classical barrier to capturing an electron, in eV, where the level is in the gap and the curves give one under 2.5", "methods_and_checks": ["DFT, in supercells of 120 to 224 sites, with the screened hybrid HSE06, r²SCAN with 1/ε∞ of exact exchange (DD-r²SCAN), the middle-range hybrid HISS and plain r²SCAN. Each has its own band edges and its own curves, along the line between the two charges' minima. A small v is a vacancy. These missed their lab check: half of 16 in HSE06 were 0.12 to 2.3 eV where the measured activation energy is under 0.09, so a high one doesn't show that the real capture is slow."], "members": [{"member": "N_O in bixbyite In₂O₃", "note": "Its own record has further notes. In N_O(+5), N has left its site. In N_O(+4), N has left its site. HSE06's, DD-r²SCAN's and HISS's rest on an extended curve."}, {"member": "N_O in rutile SnO₂", "note": "Its own record has further notes. In N_O(+5), N has left its site. In N_O(+4), N has left its site. HSE06's, DD-r²SCAN's and HISS's rest on an extended curve."}, {"member": "N_O in crystalline InGaZnO₄, with Ga and Zn ordered in rows", "note": "It lies on site 4 of O's 4 kinds (3 In and 1 Zn at a mean 2.12 Å in the crystal). Its own record has further notes. In N_O(+5), N has left its site. In N_O(+4), N has left its site. HSE06's, DD-r²SCAN's and HISS's rest on an extended curve."}, {"member": "N_O in anatase TiO₂", "note": "+4 is never the stable charge. Its own record has further notes. In N_O(+5), N has left its site. In N_O(+4), N has left its site. HSE06's, DD-r²SCAN's and HISS's rest on an extended curve.", "HSE06": 0.0, "DD-r²SCAN": 0.01, "HISS": 0.0}, {"member": "N_O in hexagonal La₂O₃", "note": "Its own record has further notes. HSE06's and r²SCAN's rest on an extended curve."}, {"member": "N_O in monoclinic ZrO₂", "note": "It lies on site 2 of O's 2 kinds (3 Zr at a mean 2.09 Å in the crystal). Its own record has further notes. In N_O(+5), N has left its site. In N_O(+4), N has left its site. r²SCAN's rests on an extended curve."}, {"member": "N_O in monoclinic HfO₂", "note": "It lies on site 2 of O's 2 kinds (3 Hf at a mean 2.08 Å in the crystal). Its own record has further notes. In N_O(+5), N has left its site. In N_O(+4), N has left its site. HSE06's is over 2.5."}]}, {"quantity": "the classical barrier to capturing a hole, in eV, where the level is in the gap and the curves give one under 2.5", "methods_and_checks": ["DFT, in supercells of 120 to 224 sites, with the screened hybrid HSE06, r²SCAN with 1/ε∞ of exact exchange (DD-r²SCAN), the middle-range hybrid HISS and plain r²SCAN. Each has its own band edges and its own curves, along the line between the two charges' minima. A small v is a vacancy. These missed their lab check: half of 16 in HSE06 were 0.12 to 2.3 eV where the measured activation energy is under 0.09, so a high one doesn't show that the real capture is slow."], "members": [{"member": "N_O in bixbyite In₂O₃", "note": "Its own record has further notes. In N_O(+5), N has left its site. In N_O(+4), N has left its site. "}, {"member": "N_O in rutile SnO₂", "note": "Its own record has further notes. In N_O(+5), N has left its site. In N_O(+4), N has left its site."}, {"member": "N_O in crystalline InGaZnO₄, with Ga and Zn ordered in rows", "note": "It lies on site 4 of O's 4 kinds (3 In and 1 Zn at a mean 2.12 Å in the crystal). Its own record has further notes. In N_O(+5), N has left its site. In N_O(+4), N has left its site."}, {"member": "N_O in anatase TiO₂", "note": "+4 is never the stable charge. Its own record has further notes. In N_O(+5), N has left its site. In N_O(+4), N has left its site."}, {"member": "N_O in hexagonal La₂O₃", "note": "Its own record has further notes.", "HSE06": 0.02, "DD-r²SCAN": 0.01, "HISS": 0.0}, {"member": "N_O in monoclinic ZrO₂", "note": "It lies on site 2 of O's 2 kinds (3 Zr at a mean 2.09 Å in the crystal). Its own record has further notes. In N_O(+5), N has left its site. In N_O(+4), N has left its site.", "HSE06": 0.05, "DD-r²SCAN": 0.03, "HISS": 0.02}, {"member": "N_O in monoclinic HfO₂", "note": "It lies on site 2 of O's 2 kinds (3 Hf at a mean 2.08 Å in the crystal). Its own record has further notes. In N_O(+5), N has left its site. In N_O(+4), N has left its site.", "DD-r²SCAN": 0.08, "HISS": 0.08}]}]}